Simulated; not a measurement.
{"material": "amorphous Ga₂₄Sb₉Se₆₇", "family": "selector and phase-change alloys", "design": {"base": "Se", "second": "Sb", "second_percent": 9, "third": "Ga", "third_percent": 24, "fourth": null, "fourth_percent": 0}, "nominal_atomic_percent": {"Ga": 24.0, "Sb": 9.0, "Se": 67.0}, "method": "One cell of this glass. A learned potential (a NEP) made a melt of about 100 atoms at 1400 K. The DFT code then cooled it on r²SCAN+rVV10's own forces, from 1200 to 300 K at 14 K/ps under 0.3 GPa, at Γ, with large-core PAW datasets, a cutoff of 300 eV, a smearing of 0.15 eV, steps of 10 fs and a loose convergence of the electrons. It then relaxed the atoms and the volume at 0 K, with its usual datasets. One cell's values scatter about the glass's. The load was chosen to bring six trial glasses near their measured densities when a learned potential cooled them. So fast a quench leaves more disorder than a real glass has, and the composition may really crystallise or unmix. The DFT code calculated the cells in r²SCAN+rVV10 at Γ, without spin. A cell counts as relaxed if no force is over 0.15 eV/Å. A learned potential proposes how the ions follow a strain or a field, and directions in which it slides are pinned. That can leave one cell's modulus a fifth too high. The moduli are Voigt's averages, an upper bound. Neighbours are counted within 0.4 Å of the sum of their covalent radii but not across four-membered rings, and their means are over the atoms. The mean bond length averages each kind of bond's median. The formation energy is from the elements' crystals, in the same build and at the same cutoff but on their own k-meshes, with no correction. The electrons' responses are plain r²SCAN's. ε∞ and the Born charges are by perturbation theory, on a shifted 2×2×2 mesh. The spectrum is the DFT code's, of independent electrons on a 2×2×2 mesh, with the empty bands raised by HSE06's shift. Tauc's line is fitted where α is 100,000 to 400,000 per cm. The index is at 1550 nm, from that spectrum alone. The index leaves out the defects' absorption, below the Tauc gap or under 0.25 eV in r²SCAN. From that cut up to the foot of the range of Tauc's fit, or to 0.2 eV above the cut if that is higher, ε₂ is capped by a curve of Tauc's form, (1 − cut/E)², which is scaled to meet the spectrum there, so that ε₂ falls to zero with no step. That shape is a choice. The cut, and the share of ε₂ that the cap keeps, are the whole glass's. A nearly gapless cell's index can be a fifth from the others'. In plain r²SCAN this cell's gap is 0.77 eV at Γ, but 0.68 eV on the spectrum's mesh, so a gap at Γ overstates its band gap.", "check_against_measurements": "None of these values has been checked against measurements.", "atoms_in_the_cell": {"Ga": 25, "Sb": 9, "Se": 69}, "density_g_per_cm3": 4.615, "youngs_modulus_gpa": null, "mean_coordination": 2.854, "mean_bond_length_angstrom": 2.465, "formation_energy_ev_per_atom": -0.374, "static_dielectric_constant": 15.457, "refractive_index": 2.681, "tauc_gap_ev": 1.483, "bulk_modulus_gpa": null, "shear_modulus_gpa": null, "electronic_dielectric_constant": 7.483, "hse06_gap_between_levels_at_gamma_ev": 1.278, "failures": [], "structure_relaxed_by_dft": {"cubic_cell_side_angstrom": 14.394, "positions_angstrom": {"Ga": [[10.162, 7.467, 1.526], [0.703, 12.148, 4.603], [5.474, 9.034, 5.747], [2.994, 11.741, 7.359], [4.231, 1.865, 2.527], [1.216, 4.538, 3.794], [4.384, 0.615, 9.692], [7.615, 10.703, 12.082], [12.438, 13.231, 3.712], [7.089, 3.122, 10.099], [13.628, 2.604, 12.941], [0.433, 14.266, 11.134], [13.656, 12.117, 8.237], [3.87, 10.86, 10.117], [7.208, 9.859, 8.883], [10.061, 0.358, 4.697], [3.846, 2.157, 6.187], [12.601, 5.583, 7.43], [13.804, 7.957, 9.404], [7.084, 2.133, 4.489], [7.008, 6.252, 8.177], [10.712, 10.414, 0.408], [4.722, 5.274, 5.503], [9.661, 3.62, 6.804], [1.769, 8.667, 12.351]], "Sb": [[2.756, 1.59, 13.399], [11.13, 2.903, 10.619], [4.05, 11.138, 14.34], [3.421, 4.762, 11.829], [3.341, 5.722, 1.1], [10.262, 8.368, 7.858], [0.093, 7.925, 5.676], [6.998, 8.954, 1.545], [7.601, 13.148, 0.585]], "Se": [[2.484, 9.76, 8.519], [8.45, 5.84, 1.683], [12.194, 6.773, 5.392], [10.84, 10.485, 9.386], [5.508, 5.879, 3.29], [9.522, 12.082, 13.552], [0.558, 6.343, 7.889], [6.509, 11.458, 2.202], [2.404, 3.405, 1.938], [5.992, 3.337, 6.319], [1.078, 13.128, 6.818], [2.891, 14.244, 11.474], [13.086, 10.986, 4.153], [8.313, 7.775, 9.571], [8.674, 5.788, 6.51], [14.092, 4.273, 0.164], [9.804, 9.653, 2.488], [11.943, 3.327, 7.396], [3.121, 7.175, 11.031], [2.03, 8.947, 0.437], [8.632, 13.487, 6.023], [5.689, 9.455, 10.671], [7.974, 8.586, 13.264], [4.253, 11.251, 5.289], [9.765, 4.131, 0.6], [6.259, 3.097, 2.469], [2.404, 10.631, 3.929], [9.445, 2.715, 4.526], [13.564, 3.328, 3.909], [4.784, 12.703, 8.759], [13.012, 11.139, 0.055], [4.884, 7.13, 7.115], [2.95, 1.842, 8.335], [8.294, 2.062, 8.222], [12.237, 0.103, 5.87], [9.856, 0.909, 9.564], [3.726, 0.549, 4.443], [13.902, 8.604, 11.669], [13.896, 1.552, 9.707], [4.884, 8.713, 14.122], [4.127, 0.252, 0.697], [0.225, 3.453, 10.912], [0.528, 1.535, 4.58], [1.33, 5.57, 13.424], [6.629, 14.208, 4.922], [6.113, 1.286, 11.192], [1.342, 6.898, 3.576], [4.925, 8.288, 3.515], [5.602, 4.835, 9.5], [13.989, 9.301, 1.138], [6.05, 12.404, 12.903], [12.266, 6.516, 2.096], [11.518, 12.743, 7.351], [11.627, 6.701, 9.392], [10.409, 8.287, 13.507], [10.59, 14.009, 2.468], [0.307, 14.114, 3.022], [11.407, 1.797, 12.92], [0.323, 0.487, 13.57], [8.224, 3.173, 13.587], [8.623, 11.508, 10.001], [14.035, 12.139, 10.575], [8.792, 4.225, 11.511], [5.117, 4.868, 13.833], [7.386, 10.177, 6.55], [13.088, 7.341, 0.048], [2.54, 4.255, 5.824], [13.138, 9.708, 7.901], [2.53, 11.029, 12.125]]}}, "notes_on_the_results": {"why_null": "Values of youngs_modulus_gpa, bulk_modulus_gpa and shear_modulus_gpa that aren't known to be sound are left out."}, "run_times": ["melt and quench on a learned NEP in LAMMPS, and an anneal on PET-MAD-S 1.6, of which only 4 hot melts are used here, 6 runs (97 to 103 atoms): 1,244 to 1,467 s each on 4 vCPUs (AMD EPYC).", "r²SCAN+rVV10 dynamics in the DFT code, for one of a quench's four stages, 16 runs (97 to 103 atoms): 209 to 265 s each on one H100.", "r²SCAN+rVV10 relaxation, 4 runs (97 to 103 atoms): 318 to 551 s each on 8 vCPUs (Intel Xeon).", "r²SCAN optical spectrum and HSE06 levels in the DFT code, 4 runs (97 to 103 atoms): 129 to 299 s each on 16 vCPUs (AMD EPYC, Intel Xeon).", "r²SCAN+rVV10 elastic constants in the DFT code, with the ions' moves proposed by the learned potential PET-MAD-S 1.6, 4 runs (97 to 103 atoms): 156 to 376 s each on 16 vCPUs (AMD EPYC, Intel Xeon).", "r²SCAN response to a field in the DFT code, 4 runs (97 to 103 atoms): 21 to 28 s each on one H100.", "r²SCAN+rVV10 force constants in the DFT code, along moves proposed by the learned potential PET-MAD-S 1.6, 4 runs (97 to 103 atoms): 114 to 216 s each on 16 vCPUs (AMD EPYC)."]}